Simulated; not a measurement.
{"formula": "In3VCl6", "space_group": "P2_1/c", "property": "magnetic ground state among collinear orders", "method": {"name": "r²SCAN+U+rVV10 (U = 1 eV on V)", "program": "dft", "known_error": "On oxides and halides with a U in our tests, it told rightly whether a magnet has a net moment or is an antiferromagnet in 158 of 184, missed measured ordered moments by 0.3 μB on average, and gave an order to 10 of 11 that really have none. Its competing phases and elements may have used any of our builds. Put on one zero, their energies agreed within 0.13 meV per atom in nine of ten, but about one magnetic run in fifty ended in another state."}, "notes": ["The moments are spins alone, and a site's is that within a sphere whose radius is about 0.4 of its atom's shortest bond.", "In our tests on five chlorides and bromides, the gap in r²SCAN with a U was up to 1.5 eV too narrow."], "caution": "Some of these results are doubtful; see the notes after them.", "structure": {"cell": {"a": 6.493, "b": 8.526, "c": 10.766, "beta": 117.71}, "sites": [["In", "2a", 0, 0, 0], ["In", "4e", 0.199, 0.0765, 0.7579], ["V", "2d", 0.5, 0, 0.5], ["Cl", "4e", 0.1655, 0.1403, 0.4782], ["Cl", "4e", 0.2677, 0.7275, 0.9048], ["Cl", "4e", 0.4204, 0.0919, 0.27]], "relaxed_in": "r²SCAN+U+rVV10 (U = 1 eV on V)", "starting_structure": "a calculated one from the Alexandria database"}, "values": {"magnetic_order": "ferromagnetic", "kind_of_order_is_decided_in_this_method": false, "net_moment_μB_per_formula_unit": 2.0, "magnetisation_T": 0.088, "site_moments_μB": {"V": 1.78}, "list_of_orders": [{"order": "parallel spins", "energy_meV_per_magnetic_atom": 0}, {"order": "spins opposed in all of the V–V pairs at 6.49 Å and none at 6.87 Å", "energy_meV_per_magnetic_atom": 0.6}, {"order": "spins opposed in none of the V–V pairs at 6.49 Å and half at 6.87 Å", "energy_meV_per_magnetic_atom": 0.9}, {"order": "spins opposed in none of the V–V pairs at 6.49 Å and all at 6.87 Å", "energy_meV_per_magnetic_atom": 1.3}]}, "ground_state": {"method": "r²SCAN+U+rVV10", "program": "dft", "energy_above_hull_meV_per_atom": 86}, "notes_on_the_results": {"notes": ["By their coarse meshes of k-points, the list's energies can be several meV off.", "The magnetic order is undecided, since the lowest states are too close to rank with confidence. One of them has opposed spins and no net moment, and the values are for another.", "This is the lowest state found from 12 collinear starts. The list's distances and energies, per V, are from rougher runs with fewer k-points, on the structure relaxed from parallel spins. With the full k-points, and relaxed only where that promised a gain, the best other state lies 0.6 meV per V higher. The gap depends on the order: in r²SCAN+U+rVV10 and on the same k-points, another state, with opposed spins and no net moment, has a gap that is 0.11 eV wider. The list leaves out further states, from +1.5 up.", "The electrons with a U may settle in several states, and this is the lowest that a search found in this cell."]}}